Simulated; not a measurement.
{"material": "amorphous SiO₂/largely crystalline HfO₂ with an oxide layer of 50% Al and 50% Ra", "family": "dipole layers between amorphous silica and largely crystalline hafnia", "design": {"dopant": "Ra", "codopant": "Al", "share": 50}, "added_cations_1e14_per_cm2": {"Al": 3.63, "Ra": 3.63}, "method": "Learned potentials made this structure. NEP89 quenched the two films, and PET-MAD relaxed them, and then, with every mass set to 25 u, melted the middle of the stack at 5000 K, held it at 3200 K for 4.5 ps, cooled it to 1400 K in 9 ps and then to 100 K, and relaxed it. r²SCAN at 500 eV (PAW, Γ point, dipole correction) then relaxed it for up to 12 steps, towards 0.12 eV/Å. Atoms tagged 0 stayed where the potentials put them, and those tagged 2 moved as one body. The undoped stacks' and crystalline oxides' values were calculated beforehand in the DFT code, with the same PAW files. A threshold shift is the vacuum step of a blank, which is the same stack with a layer of HfO₂, less this stack's.", "check_against_measurements": "This method missed its check: for six elements, differences between mean shifts were 0.32 V off, where 0.25 was allowed and predicting no change gives 0.44. That supports a large change's direction, and not its size. The other quantities are unchecked. Measured with Al alone, in other stacks: +40 mV for each 10¹⁴/cm² (Suarez-Segovia et al., IEEE Electron Device Letters), and +0.12 V for 0.56 nm of its oxide (Zheng et al., IEEE Transactions on Electron Devices, 2022). No measured shift was compared for Ra.", "limits": "There is no silicon channel, gate metal or fixed charge, and the layer was put at the interface by hand. The potentials have no explicit long-range electrostatics. PET-MAD's energies favour large dipoles more than r²SCAN's do, so it probably exaggerates differences between layers. The slab's free faces can set its gap. The melt's height is fixed by an assumed volume for each oxide, which the added thickness mostly repeats.", "note": "This is one small glass. Its step scatters from glass to glass by 0.6 to 1.2 V, depending on the layer, so only the mean of many is a prediction. A state's shares are as the DFT code divides it among the atoms, and another division would give other shares.", "zero_of_the_shifts": "The blank only adds HfO₂ to HfO₂, which should shift nothing, yet its vacuum step lies 0.26 ± 0.05 V from that of the stack with no layer, for an unknown cause. So the zero of these shifts is unsure by about that much, and those from the blank were mostly more negative than the measured ones.", "threshold_shift_of_all_cells_V": {"mean": -0.494, "standard_error": 0.077, "cells": 127, "mean_from_the_stack_with_no_layer": -0.227}, "r2SCAN": {"vacuum_step_hafnia_less_silica_eV": -0.598, "slab_gap_eV": 4.411, "highest_filled_state_shares": {"O": 0.95, "Si": 0.0, "Hf": 0.05, "Al": 0.0, "Ra": 0.0}, "lowest_empty_state_shares": {"O": 0.62, "Si": 0.05, "Hf": 0.13, "Al": 0.03, "Ra": 0.17}, "threshold_shift_V": -1.224, "largest_force_left_eV_per_angstrom": 0.117, "dopants": {"Al": {"effective_coordination_number": 3.94, "oxygen_bond_angstrom": 1.78, "share_of_its_oxygens_on_Si": 0.81, "share_of_its_oxygens_on_Hf": 0.38}, "Ra": {"effective_coordination_number": 6.42, "oxygen_bond_angstrom": 2.857, "share_of_its_oxygens_on_Si": 0.28, "share_of_its_oxygens_on_Hf": 0.84}}, "Si_O_Si_bridges": 40, "oxygens_on_one_Si": 16, "O_O_bonds": 0}, "structure_from_the_learned_potentials": {"cell_angstrom": [10.5, 10.5, 29.0], "elements": "O O Si O O O O O O Si Si Si Si O O Si O Si O O O Si Si O O Si O O Si O O O O Si O Si Si O O Si O O O O O O O O Si O O O Si O O O O Si Si Si Si O Si Si O O O O O Si O O Hf O O Hf O Hf Hf O O O Hf Hf O O Hf O Hf O Hf O O O Hf O Hf O O O O O Hf O O O O O O O O O O O O O O O O Hf O O Hf Hf O O O Hf O O Hf Hf O O O Hf O O Hf Hf O Hf Hf Hf Al O Ra O O Al O Al Al Ra O O O O Ra O Ra O", "tags": "110010010100100011101110111010101001111001101001011001010110000100111010212121212121211122222212111112212222111211112111111211222211222212212122111111111111111111", "positions_angstrom": [[0.767, 1.426, 12.441], [4.28, 8.489, 9.757], [0.344, 5.976, 6.061], [9.718, 9.804, 5.25], [4.637, 4.433, 10.374], [4.152, 6.838, 7.748], [7.251, 0.693, 5.134], [1.384, 6.609, 13.155], [0.529, 8.757, 7.368], [6.31, 0.904, 10.755], [0.458, 9.596, 8.74], [3.5, 6.407, 6.321], [8.246, 2.972, 10.572], [6.832, 5.11, 6.611], [0.654, 3.058, 7.793], [5.507, 4.121, 6.479], [6.878, 10.408, 9.613], [9.119, 8.663, 11.051], [8.165, 5.673, 9.032], [6.113, 8.684, 7.754], [1.744, 2.175, 10.166], [5.458, 3.349, 9.531], [8.782, 5.782, 10.521], [4.323, 5.068, 5.864], [0.04, 8.227, 11.908], [2.064, 2.133, 11.775], [7.22, 6.852, 15.837], [5.189, 3.599, 7.988], [0.519, 2.103, 9.106], [5.562, 2.706, 5.607], [10.414, 5.845, 10.763], [8.28, 10.356, 7.337], [8.408, 9.774, 11.895], [6.818, 10.139, 8.02], [4.544, 0.043, 5.218], [5.458, 5.24, 13.704], [7.615, 7.153, 14.283], [5.14, 1.843, 10.149], [9.656, 9.125, 9.603], [5.759, 1.071, 5.771], [3.595, 9.379, 7.368], [3.116, 8.91, 12.014], [5.776, 10.489, 12.038], [9.48, 6.137, 6.991], [5.185, 3.81, 12.991], [8.721, 3.647, 7.341], [3.735, 7.748, 5.359], [1.75, 9.303, 9.699], [0.486, 8.895, 5.734], [2.392, 3.667, 12.234], [8.29, 7.254, 11.032], [1.92, 6.02, 6.539], [4.563, 8.34, 8.172], [9.618, 2.424, 9.898], [1.916, 9.595, 5.289], [7.089, 3.321, 9.505], [0.292, 7.362, 5.165], [2.84, 8.429, 10.483], [0.172, 1.07, 13.915], [8.717, 0.44, 5.866], [3.476, 9.358, 5.74], [0.119, 4.393, 5.582], [10.071, 3.192, 6.576], [0.908, 6.765, 11.623], [9.642, 1.796, 5.864], [0.574, 0.648, 8.364], [3.326, 1.26, 12.316], [1.413, 1.051, 15.014], [7.523, 1.784, 11.44], [8.234, 5.179, 7.478], [8.45, 4.404, 11.335], [5.866, 0.78, 7.367], [6.657, 5.857, 22.339], [8.218, 2.534, 19.223], [4.908, 6.97, 22.048], [3.355, 7.028, 17.759], [6.656, 4.484, 23.812], [4.827, 4.726, 19.743], [1.41, 3.193, 23.44], [6.476, 0.307, 20.091], [3.159, 4.484, 23.81], [5.486, 2.987, 19.49], [8.409, 8.443, 23.435], [6.677, 4.996, 16.652], [1.411, 9.698, 21.853], [9.702, 2.614, 16.687], [8.492, 4.473, 19.693], [2.878, 3.429, 19.506], [3.157, 5.857, 22.337], [3.158, 9.734, 23.811], [10.158, 0.61, 22.336], [10.158, 4.486, 23.812], [3.159, 2.043, 23.866], [6.659, 7.293, 23.864], [1.721, 1.771, 19.631], [1.41, 4.448, 21.856], [3.091, 7.718, 14.033], [1.472, 1.136, 17.793], [3.693, 7.225, 15.822], [7.898, 4.192, 15.251], [6.82, 6.052, 13.372], [8.407, 4.448, 21.857], [8.409, 3.193, 23.439], [10.441, 0.693, 20.058], [10.158, 2.045, 23.864], [3.158, 7.293, 23.862], [4.908, 1.722, 22.049], [10.158, 7.296, 23.863], [0.23, 3.253, 19.225], [7.023, 8.608, 13.911], [10.048, 9.92, 17.37], [8.407, 9.698, 21.851], [4.886, 5.498, 17.862], [6.99, 0.809, 14.461], [5.15, 4.994, 15.251], [3.1, 0.42, 20.23], [8.408, 6.973, 22.048], [10.114, 5.721, 20.191], [6.714, 5.433, 20.194], [8.033, 2.208, 15.528], [6.27, 2.9, 16.767], [3.141, 5.971, 20.148], [9.629, 1.394, 18.191], [6.658, 0.607, 22.339], [4.89, 0.454, 17.969], [4.713, 8.182, 18.73], [10.158, 9.736, 23.805], [1.41, 8.443, 23.436], [4.908, 9.695, 21.854], [1.41, 1.725, 22.049], [6.452, 1.672, 18.5], [1.432, 4.862, 19.608], [4.909, 4.446, 21.854], [6.659, 2.043, 23.865], [6.659, 9.734, 23.81], [4.909, 8.441, 23.438], [1.633, 5.887, 17.899], [8.408, 1.724, 22.048], [3.158, 0.608, 22.34], [1.243, 10.022, 16.464], [1.408, 6.973, 22.047], [4.745, 9.894, 19.687], [10.157, 5.858, 22.34], [4.909, 3.192, 23.437], [10.468, 8.402, 13.796], [2.214, 6.939, 10.677], [10.425, 4.938, 15.712], [2.178, 8.743, 17.696], [7.868, 0.832, 17.214], [3.904, 4.48, 11.927], [9.243, 7.18, 14.15], [7.279, 10.177, 13.164], [4.09, 10.264, 12.648], [6.041, 9.237, 16.312], [10.008, 10.076, 14.058], [1.38, 8.493, 14.89], [4.102, 9.49, 14.229], [8.286, 5.207, 17.892], [0.125, 8.514, 19.585], [9.524, 2.16, 14.151], [3.926, 2.542, 15.366], [4.142, 6.058, 13.004]]}, "structure_after_r2SCAN": {"cell_angstrom": [10.5, 10.5, 29.0], "elements": "O O Si O O O O O O Si Si Si Si O O Si O Si O O O Si Si O O Si O O Si O O O O Si O Si Si O O Si O O O O O O O O Si O O O Si O O O O Si Si Si Si O Si Si O O O O O Si O O Hf O O Hf O Hf Hf O O O Hf Hf O O Hf O Hf O Hf O O O Hf O Hf O O O O O Hf O O O O O O O O O O O O O O O O Hf O O Hf Hf O O O Hf O O Hf Hf O O O Hf O O Hf Hf O Hf Hf Hf Al O Ra O O Al O Al Al Ra O O O O Ra O Ra O", "tags": "110010010100100011101110111010101001111001101001011001010110000100111010212121212121211122222212111112212222111211112111111211222211222212212122111111111111111111", "positions_angstrom": [[0.838, 1.346, 12.438], [4.28, 8.492, 9.751], [0.344, 5.976, 6.061], [9.718, 9.804, 5.25], [4.615, 4.424, 10.346], [4.152, 6.838, 7.748], [7.251, 0.693, 5.134], [1.369, 6.687, 13.149], [0.529, 8.757, 7.368], [6.336, 0.891, 10.766], [0.458, 9.596, 8.74], [3.5, 6.407, 6.321], [8.251, 2.977, 10.565], [6.832, 5.11, 6.611], [0.654, 3.058, 7.793], [5.507, 4.121, 6.479], [6.883, 10.402, 9.606], [9.128, 8.666, 11.047], [8.177, 5.667, 9.028], [6.113, 8.684, 7.754], [1.759, 2.169, 10.157], [5.463, 3.342, 9.534], [8.791, 5.78, 10.521], [4.323, 5.068, 5.864], [0.053, 8.209, 11.848], [2.101, 2.098, 11.768], [7.302, 6.757, 15.823], [5.189, 3.599, 7.988], [0.529, 2.102, 9.11], [5.562, 2.706, 5.607], [10.425, 5.824, 10.749], [8.28, 10.356, 7.337], [8.389, 9.778, 11.862], [6.818, 10.139, 8.02], [4.544, 0.043, 5.218], [5.478, 5.205, 13.696], [7.671, 7.096, 14.274], [5.17, 1.829, 10.141], [9.648, 9.132, 9.585], [5.759, 1.071, 5.771], [3.595, 9.379, 7.368], [3.124, 8.884, 12.005], [5.806, 10.47, 12.04], [9.48, 6.137, 6.991], [5.241, 3.81, 12.903], [8.721, 3.647, 7.341], [3.735, 7.748, 5.359], [1.753, 9.285, 9.686], [0.486, 8.895, 5.734], [2.43, 3.626, 12.232], [8.298, 7.254, 11.01], [1.92, 6.02, 6.539], [4.563, 8.34, 8.172], [9.628, 2.439, 9.889], [1.916, 9.595, 5.289], [7.095, 3.33, 9.497], [0.292, 7.362, 5.165], [2.839, 8.414, 10.48], [0.264, 0.891, 13.909], [8.717, 0.44, 5.866], [3.476, 9.358, 5.74], [0.119, 4.393, 5.582], [10.071, 3.192, 6.576], [0.918, 6.764, 11.594], [9.642, 1.796, 5.864], [0.574, 0.648, 8.364], [3.39, 1.229, 12.254], [1.505, 0.858, 14.993], [7.542, 1.787, 11.427], [8.234, 5.179, 7.478], [8.453, 4.405, 11.331], [5.866, 0.78, 7.367], [6.765, 5.843, 22.366], [8.319, 2.502, 19.253], [5.016, 6.957, 22.075], [3.46, 6.995, 17.813], [6.764, 4.47, 23.838], [4.94, 4.716, 19.772], [1.518, 3.18, 23.466], [6.58, 0.289, 20.119], [3.267, 4.471, 23.837], [5.596, 2.982, 19.498], [8.516, 8.43, 23.462], [6.703, 4.906, 16.633], [1.519, 9.685, 21.879], [9.804, 2.582, 16.689], [8.592, 4.439, 19.711], [2.974, 3.406, 19.637], [3.265, 5.843, 22.363], [3.266, 9.72, 23.838], [10.266, 0.597, 22.362], [10.266, 4.473, 23.839], [3.266, 2.03, 23.893], [6.766, 7.28, 23.891], [1.822, 1.743, 19.664], [1.518, 4.434, 21.882], [3.167, 7.732, 14.114], [1.592, 1.106, 17.827], [3.85, 7.258, 15.867], [7.955, 4.101, 15.226], [6.825, 6.036, 13.359], [8.514, 4.435, 21.883], [8.516, 3.179, 23.466], [10.538, 0.706, 20.103], [10.266, 2.031, 23.89], [3.265, 7.279, 23.888], [5.016, 1.708, 22.075], [10.266, 7.282, 23.89], [0.334, 3.243, 19.221], [7.107, 8.572, 13.932], [10.156, 9.891, 17.412], [8.514, 9.684, 21.878], [5.024, 5.49, 17.899], [6.949, 0.801, 14.462], [5.187, 4.874, 15.228], [3.22, 0.427, 20.263], [8.516, 6.959, 22.074], [10.212, 5.706, 20.207], [6.829, 5.425, 20.237], [8.142, 2.142, 15.542], [6.365, 2.838, 16.779], [3.246, 5.966, 20.165], [9.735, 1.385, 18.205], [6.766, 0.594, 22.365], [4.998, 0.423, 17.992], [4.821, 8.166, 18.768], [10.265, 9.723, 23.832], [1.517, 8.43, 23.462], [5.016, 9.681, 21.881], [1.518, 1.711, 22.075], [6.548, 1.647, 18.513], [1.537, 4.836, 19.625], [5.017, 4.432, 21.88], [6.767, 2.03, 23.891], [6.767, 9.721, 23.837], [5.017, 8.427, 23.464], [1.773, 5.801, 17.9], [8.516, 1.71, 22.074], [3.266, 0.594, 22.366], [1.365, 9.967, 16.577], [1.516, 6.96, 22.073], [4.844, 9.881, 19.709], [10.265, 5.845, 22.366], [5.017, 3.178, 23.464], [10.597, 8.233, 13.793], [2.226, 6.915, 10.644], [10.377, 4.997, 15.847], [2.253, 8.665, 17.806], [7.971, 0.785, 17.245], [3.914, 4.48, 11.916], [9.292, 7.083, 14.118], [7.316, 10.142, 13.194], [4.112, 10.215, 12.61], [6.18, 9.167, 16.371], [10.095, 9.904, 13.953], [1.451, 8.396, 14.982], [4.138, 9.518, 14.22], [8.315, 5.104, 17.896], [0.08, 8.507, 19.726], [9.588, 1.946, 14.17], [4.309, 2.181, 15.062], [4.14, 6.025, 13.029]]}, "run_times": ["melt and quench of 2 cells with the learned potential PET-MAD, 64 runs (162 atoms): 1,942 to 4,843 s each on 4 vCPUs (AMD EPYC, Intel Xeon).", "r²SCAN relaxation, 128 runs (162 atoms): 213 to 3,487 s each on 16 vCPUs (AMD EPYC, Intel Xeon).", "HSE06 single point, 4 runs (162 atoms): 489 to 642 s each on 16 vCPUs (AMD EPYC)."]}